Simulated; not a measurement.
{"formula": "Bi4SnTe7", "space_group": "P-3m1", "property": "band gap", "method": {"name": "HSE06, without phonons or spin–orbit coupling, but for the values that name the coupling", "program": "dft", "known_error": "In our tests on 56 compounds of Tl, Pb or Bi, HSE06 without spin–orbit coupling missed the measured gap by 0.5 eV on average, and was usually too wide."}, "notes": ["The change that spin–orbit coupling makes to the gap is from HSE06 made self-consistent with it.", "In our tests on 16 gaps under 4 eV, HSE06 with the coupling was 0.2 eV narrower than measured on average, and it can be 1 eV narrower in an ionic crystal."], "caution": "Some of these results are doubtful; see the notes after them.", "structure": {"cell": {"a": 4.407, "c": 24.574}, "sites": [["Bi", "2d", "1/3", "2/3", 0.159], ["Bi", "2d", "1/3", "2/3", 0.4172], ["Sn", "1a", 0, 0, 0], ["Te", "1b", 0, 0, 0.5], ["Te", "2c", 0, 0, 0.2281], ["Te", "2d", "1/3", "2/3", 0.6523], ["Te", "2d", "1/3", "2/3", 0.9246]], "relaxed_in": "r²SCAN+rVV10", "starting_structure": "a calculated one from the Materials Project"}, "values": {"band_gap_eV": 0.81, "gap_type": "direct", "valence_top_at": "A", "conduction_bottom_at": "A", "least_direct_gap_eV": 0.81, "band_gap_with_spin_orbit_eV": 0.0}, "ground_state": {"method": "r²SCAN+rVV10", "program": "dft", "energy_above_hull_meV_per_atom": 1, "band_gap_eV": 0.66, "band_gap_with_spin_orbit_eV": 0.0, "magnetic_order": "none"}, "notes_on_the_results": {"notes": ["With the coupling, any gap is under 0.05 eV."]}, "run_times": {"this_property": ["HSE06 single point with band energies, 3 runs (12 atoms, bands at 5 k-points): from 27 s (16 k-points) to 52 s (36 k-points) on 16 vCPUs, summing to 1.8 min.", "HSE06+SOC single point with band energies, 4 runs (12 atoms, 25 k-points): from 5.0 min (bands at 3 k-points) to 20 min (bands at 4 k-points) on 16 vCPUs, summing to 51 min.", "Together these used 14 vCPU-hours."]}}